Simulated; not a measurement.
{"formula": "Y2ScAl", "space_group": "Imm2", "property": "electric field gradients and quadrupole couplings", "method": {"name": "r²SCAN", "program": "dft", "known_error": "In our tests on 74 crystals, 83 quadrupole couplings of various elements lay typically 10% from the measured ones, and within 25% four times in five, though small ones can be far off."}, "notes": ["The gradients are for atoms at rest. Vzz is the tensor's principal value of largest size. A coupling is the size of eQVzz/h, for the isotope's tabulated quadrupole moment Q (Stone, IAEA, INDC(NDS)-0833, 2021). A site's number counts its element's sites in the structure's order."], "caution": "Some of these results are doubtful; see the notes after them.", "structure": {"cell": {"a": 3.672, "b": 5.179, "c": 11.068}, "sites": [["Y", "2a", 0, 0, 0], ["Y", "2b", 0, 0.5, 0.2159], ["Sc", "2a", 0, 0, 0.4331], ["Al", "2b", 0, 0.5, 0.7292]], "relaxed_in": "r²SCAN", "starting_structure": "a calculated one from the Alexandria database"}, "values": {"sites": {"Y1": {"Vzz_1e21_V_per_m2": 6.73, "asymmetry": 0.07}, "Y2": {"Vzz_1e21_V_per_m2": -3.47, "asymmetry": 0.93}, "Sc": {"Vzz_1e21_V_per_m2": 3.25, "asymmetry": 0.02, "isotope": "45Sc", "quadrupole_coupling_size_MHz": 17.3, "highest_NQR_line_MHz": 3.71}, "Al": {"Vzz_1e21_V_per_m2": 0.39, "asymmetry": 0.8, "Vzz_axis": "along a", "isotope": "27Al", "quadrupole_coupling_size_MHz": 1.4, "highest_NQR_line_MHz": 0.383}}}, "ground_state": {"method": "r²SCAN", "program": "dft", "energy_above_hull_meV_per_atom": 41, "magnetic_order": "none"}, "notes_on_the_results": {"notes": ["By Löwdin's projections, Al's p orbital along the axis of Vzz holds 0.80 electrons, and the two across it 0.91 each on average. These counts move charge from anions to cations, so they compare only between sites with like neighbours, and to about 0.03 electron. In our tests an imbalance of under 0.2 electron followed the gradient poorly.", "At Y1, Y2 and Sc, a coarser mesh of k-points may change the gradient by up to a quarter, or by 0.04 × 10²¹ V/m² where it is small.", "Where the asymmetry is near 1, Vzz's sign and axis say little."]}, "run_times": {"this_property": ["r²SCAN single point with electric field gradients, 2 runs (4 atoms): 11 s (3,888 k-points) and 27 s (9,000 k-points) on 16 vCPUs (AMD EPYC).", "r²SCAN single point (4 atoms, 1,944 k-points): 34 s on 4 vCPUs (AMD EPYC).", "Together these used 12 vCPU-minutes."]}}